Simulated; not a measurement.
{"formula": "MgO", "space_group": "Fm-3m", "property": "point defect", "of": {"defect": "Ni on Mg's site"}, "method": {"name": "r²SCAN supercell at one k-point, searched from several starting structures in PBEsol, corrected for its size, and set against HSE06's band edges", "program": "VASP 6.6.1, with our DFT code for the band edges and the permittivity, and pydefect 0.10.1 for the correction", "known_error": "Twenty-nine levels of Ti to Cu, nearly all in tetrahedral semiconductors, were 0.2 eV from measured ones on average, but both in gaps of over 3.5 eV were 0.8 too high; formation energies were 0.5 eV off for Schottky and Frenkel pairs, nearly all in halides, and a like calculation of neutral oxygen vacancies was 0.8 eV off. This method failed a later check on 3d metals on a host atom's site, though it would have passed without the cases in Ge. It missed 8 of 35 measured levels, and we allowed at most a fifth. With each missed one put at a band edge, it was off by 19% of the gap on average, and a guess of mid-gap by 23%. That leaves out 10 more, which it hadn't been run for. Of the 19 in hosts other than Ge it missed 1, and was off by 10%, against that guess's 24%."}, "notes": ["An electron that might trap itself beside it wasn't sought. Only the nearest neighbours are listed, so longer bonds may be left out.", "The remaining notes are on the crystal's structure and ground state.", "The gap in r²SCAN is typically 20 to 30% too narrow, by our tests."], "caution": "Some of these results are doubtful; see the notes after them.", "values": {"stable_charges": null, "transition_levels": null, "formation_energy_with_fermi_level_at_valence_band_top_eV": null, "formation_energy_with_fermi_level_in_mid_gap_eV": null}, "structure": {"cell": {"a": 4.204}, "sites": [["Mg", "4a", 0, 0, 0], ["O", "4b", 0.5, 0.5, 0.5]], "relaxed_in": "r²SCAN", "starting_structure": "a measured one from the Crystallography Open Database"}, "ground_state": {"method": "r²SCAN", "program": "our DFT code", "energy_above_hull_meV_per_atom": 0, "magnetic_order": "none"}, "notes_on_the_results": {"notes": ["Charges from +2 to −2 were calculated, in a supercell of 78 atoms whose images lie 9.9 Å apart. There, at one mean-value k-point, away from Γ, VASP relaxed 22 defect structures with PBEsol, and then, with r²SCAN, the best at each charge that the defect held. A relaxation stops, often at its first step in the second functional, once it is predicted to gain under 4 meV more in the first or 8 meV in the second, and that gain is counted. One that runs out of steps may have up to 50 meV left. The size correction (after Kumagai and Oba) uses a static permittivity of 9.8.", "The band edges are HSE06's, by our DFT code, 6.5 eV apart. Aligned by the mean electrostatic potential, HSE06's valence-band top lies 0.84 eV below r²SCAN's, and its conduction-band bottom 0.04 eV above r²SCAN's, whose gap is 5.66 eV with the supercell's settings. Unless it is said below, a deep level stays put while those edges move, so its depth changes by that edge's shift.", "The defect's levels aren't settled, since at a charge of −2 a run didn't finish or didn't settle.", "The study goes on without counting those runs of the defect, so none of the numbers below is settled. As the Fermi level rises through the gap, the defect's charge goes from +2 to +1, then 0, then −1. (+2/+1) lies 1.01 eV above the valence-band top and 5.53 eV below the conduction-band bottom. (+1/0) lies 1.48 eV above the valence-band top and 5.06 eV below the conduction-band bottom. (0/−1) lies 5.67 eV above the valence-band top and 0.87 eV below the conduction-band bottom.", "At a charge of 0, with two unpaired electrons and 82% of the atoms' spin on one Ni, it has 6 O at 2.11 Å, where Mg had 6 O at 2.10 Å. At a charge of −1, with one unpaired electron and 92% of the atoms' spin on one Ni, it has 6 O at 2.14 to 2.27 Å, where Mg had 6 O at 2.10 Å. At a charge of +1, with one unpaired electron and 76% of the atoms' spin on one Ni, it has 6 O at 1.95 to 2.13 Å, where Mg had 6 O at 2.10 Å. At a charge of +2, it has 6 O at 1.94 Å, where Mg had 6 O at 2.10 Å.", "Formation energy, not settled: 0.16 eV with the Fermi level in mid-gap (−2.33 eV at the valence-band top and −0.71 eV at the conduction-band bottom), under the conditions of growth that favour the defect most, with chemical potentials, counted from the elements at 0 K, of −1.36 eV for Ni and −4.85 eV for Mg, in equilibrium with solid Mg₃NiO₄ from the Materials Project. Where the energy is below zero, the defect would form until it had moved the Fermi level.", "At a charge of +1 the defect can capture an electron from the conduction-band bottom, which frees 5.06 eV. Its luminescence isn't settled, since its levels aren't, so these numbers are only for information. The atoms then move, by 1.4 amu^½ Å in mass-weighted distance, and give 1.36 eV to phonons, so the emission peaks at 3.70 eV. Of that relaxation, 0.50 eV is the correction for the cell's size, mostly for the ions' polarisation beyond it. The motion and its forces are only those within the cell. By the forces that set off that motion, the phonons' mean energy is 71 meV, and so the Huang–Rhys factor is 19. That makes the band 0.73 eV wide at half its height in the cold, and 0.78 eV at 300 K. The two states' parabolas cross 2.5 eV up, which is the classical barrier to capture without light. Any error in HSE06's gap passes into these energies.", "At a charge of −2 at least one starting structure didn't settle, or rearranged the whole cell, and is left out. Where Ni has a partly filled d or f shell, its levels are less sure, since r²SCAN misplaces such a shell.", "No functional gave this defect settled charges or levels, so there are none to compare.", "Across a series of dopants on Mg's site in this crystal, r²SCAN and HSE06 mostly agree on the trend of the levels that both give as values. Among 6 dopants, 26 pairs of those levels have the same charges and lie at least 5% of the gap apart in some functional, and both put 25 of these pairs in the same order. That leaves out any level that one of them doesn't settle, on which they may agree less. On whether a dopant can turn positive, negative, both or neither anywhere in the gap, they agree for 7 of the 9 whose stable charges both give. DD-RSH-CAM has too few of those levels to be compared.", "The remaining notes are on the crystal's structure and ground state.", "Learned potentials relaxed some other structures of this formula and put them higher, and DFT didn't calculate them, so one may still be lower."]}, "run_times": {"this_property": ["Our DFT code, r²SCAN single point (2 atoms, 8×8×8 k-mesh): 4 s on 4 vCPUs (Intel Xeon).", "Our DFT code, HSE06 single point (2 atoms, 7×7×7 k-mesh): 2 s on 16 vCPUs (Intel Xeon).", "Our DFT code, r²SCAN single point with band energies (2 atoms, 10×10×10 k-mesh, bands at 4 k-points): 6 s on 4 vCPUs (Intel Xeon).", "Our DFT code, r²SCAN DFPT Γ-point phonons, permittivity and Born charges with their ground state (2 atoms, 8×8×8 k-mesh, further k-points of its own for the field's response): 7 s on 4 vCPUs (Intel Xeon).", "pydefect, finite-size charge corrections, 21 runs: 2 to 4 s each on 4 vCPUs, summing to 46 s.", "Its runs, timed or not, include those on the perfect crystal, and any on an element, but not those behind its hull of competing phases."]}}